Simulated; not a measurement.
{"formula": "Pd5ZnP", "space_group": "P4/mmm", "property": "shifts of the vibrations at Γ with pressure", "method": {"name": "harmonic modes at Γ, from force constants by perturbation theory in r²SCAN, in cells with 2% less and more volume, with the shape and atoms relaxed", "program": "The DFT code, with our own scripts for the modes and their slopes", "known_error": "In our only test on a metal, Sb, the slope was nearly twice the measured one, while in 14 insulators without moments, half of 62 measured slopes, all under 10 cm⁻¹ per GPa, were met within 0.4."}, "notes": ["A Grüneisen parameter is −d ln ν/d ln V, and a slope is that times the frequency over the bulk modulus, both at zero pressure and 0 K.", "In our tests, two codes' Grüneisen parameters differed by up to 0.15 for lines above 170 cm⁻¹, and mostly by up to 0.4 for those from 90 to 150, and none under 90 was compared. For a line near 90 cm⁻¹ that pressure softens fast, they were −5.9 and −4.4.", "In our tests on 20 non-magnetic metals in r²SCAN, 1.5 times the k-points along each axis changed the highest line's Grüneisen parameter by 3% or less in 18, and by 10 and 14% in the other two.", "The k-points can move a metal's low modes far: in our tests a denser mesh raised one by half in one metal, and made a large imaginary one real in another."], "caution": "Some of these results are doubtful; see the notes after them.", "values": {"highest_mode_slope_cm-1_per_GPa": 3.9, "highest_mode_gruneisen_parameter": 2.12, "least_gruneisen_parameter_of_modes_from_50_cm-1": 2.1, "modes": [{"frequency_cm-1": 78, "symmetry": "Eg", "allowed_in": "Raman", "gruneisen_parameter": 2.7, "slope_cm-1_per_GPa": 1.2, "kinetic_energy_and_motion": "Pd 100%"}, {"frequency_cm-1": 102, "symmetry": "B2u", "allowed_in": "neither Raman nor infrared", "gruneisen_parameter": 2.7, "slope_cm-1_per_GPa": 1.6, "kinetic_energy_and_motion": "Pd 100%"}, {"frequency_cm-1": 112, "symmetry": "Eu", "allowed_in": "infrared", "gruneisen_parameter": 3.0, "slope_cm-1_per_GPa": 1.9, "kinetic_energy_and_motion": "Pd 49%, Zn 49%"}, {"frequency_cm-1": 132, "symmetry": "A2u", "allowed_in": "infrared", "gruneisen_parameter": 3.3, "slope_cm-1_per_GPa": 2.5, "kinetic_energy_and_motion": "Zn 84%, Pd 16%"}, {"frequency_cm-1": 139, "symmetry": "Eu", "allowed_in": "infrared", "gruneisen_parameter": 2.6, "slope_cm-1_per_GPa": 2.1, "kinetic_energy_and_motion": "Pd 65%, Zn 33%"}, {"frequency_cm-1": 163, "symmetry": "B1g", "allowed_in": "Raman", "gruneisen_parameter": 2.1, "slope_cm-1_per_GPa": 1.9, "kinetic_energy_and_motion": "Pd 100%"}, {"frequency_cm-1": 175, "symmetry": "A1g", "allowed_in": "Raman", "gruneisen_parameter": 2.18, "slope_cm-1_per_GPa": 2.2, "kinetic_energy_and_motion": "Pd 100%"}, {"frequency_cm-1": 184, "symmetry": "Eu", "allowed_in": "infrared", "gruneisen_parameter": 2.25, "slope_cm-1_per_GPa": 2.4, "kinetic_energy_and_motion": "Pd 71%, P 22%"}, {"frequency_cm-1": 192, "symmetry": "A2u", "allowed_in": "infrared", "gruneisen_parameter": 2.69, "slope_cm-1_per_GPa": 3.0, "kinetic_energy_and_motion": "Pd 94%"}, {"frequency_cm-1": 205, "symmetry": "Eg", "allowed_in": "Raman", "gruneisen_parameter": 2.28, "slope_cm-1_per_GPa": 2.7, "kinetic_energy_and_motion": "Pd 100%"}, {"frequency_cm-1": 292, "symmetry": "Eu", "allowed_in": "infrared", "gruneisen_parameter": 2.55, "slope_cm-1_per_GPa": 4.3, "kinetic_energy_and_motion": "P 69%, Pd 31%; stretches Pd–P"}, {"frequency_cm-1": 320, "symmetry": "A2u", "allowed_in": "infrared", "gruneisen_parameter": 2.12, "slope_cm-1_per_GPa": 3.9, "kinetic_energy_and_motion": "P 95%; stretches Pd–P"}], "bulk_modulus_GPa": 175, "percent_change_of_axes_for_1_percent_of_volume": {"a": 0.31, "c": 0.37}}, "structure": {"cell": {"a": 3.893, "c": 6.797}, "sites": [["Pd", "1a", 0, 0, 0], ["Pd", "4i", 0, 0.5, 0.2922], ["Zn", "1c", 0.5, 0.5, 0], ["P", "1b", 0, 0, 0.5]], "relaxed_in": "r²SCAN", "starting_structure": "a calculated one from the Materials Project"}, "ground_state": {"method": "r²SCAN", "program": "dft", "energy_above_hull_meV_per_atom": 0, "magnetic_order": "none"}, "notes_on_the_results": {"notes": ["If it's really a metal, free electrons largely hide the infrared lines.", "A separate calculation of its harmonic spectrum, by frozen waves, found no imaginary mode at its own wavevectors."]}, "run_times": {"this_property": ["r²SCAN relaxation in a fixed cell, 5 runs (7 atoms, 810 k-points): from 7 s (1 step) to 10 s (3 steps) on 16 vCPUs (AMD EPYC), summing to 43 s.", "r²SCAN DFPT Γ-point phonons with their ground state, 3 runs (7 atoms, 810 k-points): 7.2 to 8.2 min each on 16 vCPUs (AMD EPYC), summing to 23 min.", "Together these used 6.3 vCPU-hours."]}}